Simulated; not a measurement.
{"formula": "Y4CoTe", "space_group": "Pnma", "property": "relaxed structure and formation energy", "method": {"name": "r²SCAN", "program": "dft", "known_error": "On magnetic metals in our tests, it missed measured formation enthalpies by 0.08 eV per atom and volumes by 2% on average. Its competing phases and elements may have used any of our builds. Put on one zero, their energies agreed within 0.13 meV per atom in nine of ten, but about one magnetic run in fifty ended in another state."}, "notes": ["A learned potential took the relaxation's first steps, and DFT finished it. No distortion of lower symmetry was looked for, except any that an order of spins or orbitals brings, so the crystal may be unstable against one.", "The values with spin–orbit coupling rest on a further run, with no atom moved and the spins started along c. All the others leave it out.", "The hull is built from a list of measured and predicted phases of these elements, in the same method. Most of those were relaxed by a learned potential and then loosely by DFT, which in a few left the potential's cell as it was.", "In our tests the cohesive energies of 22 transition metals missed by 0.4 eV per atom on average, and a compound carries its elements' errors in proportion.", "The states at the Fermi level are averaged over about 0.1 eV.", "A label such as Y1 counts that element's sites, in the structure's order.", "The formation energy is relative to hcp Y (ferromagnetic in r²SCAN, unlike the real metal; the moments lower that metal by about 40 meV per Y atom), ferromagnetic fcc Co (lower in r²SCAN than its usual form) and trigonal Te.", "Our list of phases has no other structure of this formula, so none was compared.", "r²SCAN can give a metal moments that are too large, or that the real one lacks, and can choose the wrong order."], "structure": {"cell": {"a": 8.224, "b": 3.945, "c": 19.448}, "sites": [["Y", "4c", 0.0114, 0.25, 0.0681], ["Y", "4c", 0.3594, 0.25, 0.9497], ["Y", "4c", 0.3547, 0.25, 0.1457], ["Y", "4c", 0.4631, 0.25, 0.7169], ["Co", "4c", 0.237, 0.25, 0.549], ["Te", "4c", 0.2377, 0.25, 0.3121]], "relaxed_in": "r²SCAN", "before_relaxation": {"source": "a calculated one from the Alexandria database", "space_group": "Pnma", "cell": {"a": 8.247, "b": 3.912, "c": 19.406}, "sites": [["Y", "4c", 0.0089, 0.25, 0.0677], ["Y", "4c", 0.3561, 0.25, 0.9529], ["Y", "4c", 0.3569, 0.25, 0.1444], ["Y", "4c", 0.4614, 0.25, 0.717], ["Co", "4c", 0.2438, 0.25, 0.5486], ["Te", "4c", 0.2397, 0.25, 0.3125]]}}, "values": {"formation_energy_eV_per_atom": -0.538, "energy_above_hull_meV_per_atom": 46, "cohesive_energy_eV_per_atom": 4.45, "band_gap_eV": 0.0, "states_at_fermi_level_per_eV_per_atom": 0.49, "unenhanced_sommerfeld_coefficient_mJ_per_K2_per_mol_of_atoms": 1.16, "density_g_per_cm3": 5.71, "volume_Å3_per_atom": 26.29, "magnetic_order": "antiferromagnetic", "kind_of_order_is_decided_in_this_method": true, "net_moment_μB_per_formula_unit": 0.0, "formation_energy_with_spin_orbit_eV_per_atom": -0.536, "band_gap_with_spin_orbit_eV": 0.0, "states_at_fermi_level_with_spin_orbit_per_eV_per_atom": 0.5, "dimensions_of_bonding": 3, "is_polar": false, "nearest_neighbours_Å": {"Y–Co": 2.83, "Y–Te": 3.17}, "neighbours": {"Y1": "3 Co (2 at 2.88 and 1 at 3.21 Å), 8 Y at 3.20 to 3.67 Å and 1 Te at 3.24 Å", "Y2": "3 Co (2 at 2.87 and 1 at 3.11 Å), 2 Te at 3.42 Å and 7 Y at 3.59 to 3.67 Å", "Y3": "2 Co at 2.83 Å (88° apart), 7 Y at 3.20 to 3.64 Å and 2 Te at 3.26 and 3.38 Å", "Y4": "4 Te (2 at 3.17 and 2 at 3.20 Å) and 6 Y (2 at 3.51, 2 at 3.56 and 2 at 3.64 Å)", "Co": "8 Y at 2.83 to 3.21 Å", "Te": "9 Y at 3.17 to 3.42 Å"}, "shortest_distances_of_other_pairs_Å": {"Co–Co": 3.95}, "lowest_mixture_of_other_formulas": [{"formula": "Y5Co2Te2", "space_group": "Cmcm", "share_of_atoms": 0.75, "formation_energy_eV_per_atom": -0.779, "structure_is_from": "the Materials Project"}, {"formula": "Y", "share_of_atoms": 0.25}], "energy_above_that_mixture_meV_per_atom": 46}, "notes_on_the_results": {"notes": ["Through its 1 Te, Y1 shares corners with 8 Y (Y–Te–Y 66 to 141°). Through their 2 Te, Y2 and Y3 each share edges with 2 Y, and corners with 12 Y (Y–Te–Y 65 to 145°). Through its 4 Te, Y4 shares edges with 8 Y, and corners with 16 Y (Y–Te–Y 66 to 142°). That count leaves out Co.", "The relaxed crystal is itself among the listed phases, one from Alexandria."]}, "run_times": {"relaxation_and_ground_state": ["The learned potential PET-OMat, first guess at the structure, which DFT may not use (24 atoms): 10 s on 4 vCPUs (AMD EPYC).", "r²SCAN single point (24 atoms, 16 k-points, spin-polarised): 38 s on 4 vCPUs (AMD EPYC 9R45).", "r²SCAN single point (24 atoms, 144 k-points, spin-polarised): 5 s on one H100 GPU.", "r²SCAN relaxation (24 atoms, 64 k-points, spin-polarised, 6 steps): 2.0 min on 16 vCPUs (AMD EPYC).", "r²SCAN single point, 14 runs: from 11 s (24 atoms, 72 k-points, light settings) to 5.8 min (48 atoms, 32 k-points, spin-polarised, light settings) on 16 vCPUs, summing to 35 min.", "r²SCAN relaxation (24 atoms, 64 k-points, spin-polarised, 6 steps): 3.5 min on 16 vCPUs (Intel Xeon).", "r²SCAN single point with band energies (24 atoms, 144 k-points, bands at 96 k-points, spin-polarised): 11 min on 16 vCPUs (Intel Xeon).", "r²SCAN single point with density of states (24 atoms, 32 k-points, 256-point k-mesh for the density of states, spin-polarised): 2.1 min on 16 vCPUs (Intel Xeon).", "r²SCAN+SOC single point with density of states (24 atoms, 32 k-points, 256-point k-mesh for the density of states): 12 min on 16 vCPUs (Intel Xeon).", "Together these used 18 vCPU-hours and 5 s of an H100."]}}